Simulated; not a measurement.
{"property": "XPS core-level shifts at a defect", "host": "wurtzite AlN", "formula": "AlN", "space_group": "P6_3mc", "defect": "Sr on a site of Al", "symbol": "Sr_Al(-1)", "charge": -1, "series": ["Core-level shifts of the host's atoms around a guest on a site of Al in wurtzite AlN"], "method": "Every value is calculated by DFT, and not measured, in the plane-wave PAW program VASP 6.6.1. The cell has 160 sites, on a lattice from r²SCAN in our DFT code, with one mean-value k-point, a cutoff of 410 eV and the PAW files Al_GW, N and Sr_sv. The start is the lowest state of this charge in an earlier search of many sites, shapes and spins, in r²SCAN and HSE06. Its relaxation is in the meta-GGA r²SCAN, as a closed shell. That state's bonds, charges and core levels are used to choose at most three atoms, within 5.5 Å of the defect. On that structure, r²SCAN, the screened hybrid HSE06 and the GGA PBEsol give each one's binding energy as the difference of two total energies (ΔSCF), without and with a whole core hole. Its electron leaves the cell, the valence electrons relax, and the atoms and the other core electrons are held. The hole has no spin, and there is no spin–orbit coupling. Such an energy holds a constant of the PAW file, so only its shift is given, from a reference in the same supercell. Our own code aligns each cell with the perfect one by its far atoms' core levels, and takes out the potential of a charged defect's images, as Kumagai and Oba's point charges (Phys. Rev. B 89, 195205) in the crystal's calculated static permittivity. Bader charges are from critic2, with the smooth valence density summed in the whole density's basins, so they can differ from all-electron ones. The warm-ups start from neutral atoms' density, which in a charged cell draws a harmless warning from VASP's mixer (BRMIX).", "definitions": "A positive shift is to a higher binding energy. It's that between two peaks of one sample, with one Fermi level, in the limit of few defects. A defect that moves the Fermi level also moves all the peaks together, which isn't counted. A charged defect's own potential is counted, with no screening by free carriers or by a nearby defect of the other sign. The initial-state part is from the Kohn–Sham core level in the ground state, and the screening part is the rest, which is negative where the electrons screen the hole better than at the reference. The final state is the one that an SCF with a closed shell reached, and there are no satellites, widths or intensities. Few atoms lie beside a dilute defect, so a shift doesn't show that its peak could be seen. A small v is a vacancy.", "lab_check": "This method missed its lab check, whose mark was a mean miss of 25%. On 36 shifts of a host's atom with one or two known bonds changed, r²SCAN's mean miss was 0.63 eV, or 56% of the measured shifts' mean size (59% in HSE06 and 52% in PBEsol). Of the 34 that were measured at 0.3 eV or more, it gave 33 the right sign and 1 almost no shift, but it gave the smaller shift of Si–H in silicon the wrong sign. All are lines of O, C, Si, Ge or As, so no metal's line was checked, and none was measured at a lone defect in a bulk crystal. They are of the same bond at a surface, at an interface or in a film, where its strain, screening and charge differ. Our shift was too large in 13 of the 14 where our defect was charged (mostly O–H), and too small in 15 of the 22 where it was neutral. On 6 shifts between two forms of a guest, mostly in heavily doped or implanted samples, r²SCAN's mean miss was 2.55 eV (89%), with every sign right. Most of that miss is from two shifts in SiO₂ between forms of opposite charge, which it made about 2.5 times too large.", "known_error": "In our tests in r²SCAN, a cell about twice as large moved 35 shifts at 16 charged defects by a mean 0.02 eV (1.5% of their mean size) and at most 0.08, and 12 shifts at 6 neutral ones by a mean 0.04 eV (6%) and at most 0.15, at a deep defect in silicon. A cutoff of 600 eV with harder PAW files for the light elements moved 20 shifts by a mean 0.01 eV (0.7%). Like atoms' core levels in the perfect cells differ by up to 0.04 eV, and mostly by under 0.01, so a shift of under 0.1 eV means little. Searching 47 defects again, with three times the random moves, found a state that was over 0.1 eV lower at 5 of their 154 stable charges (3%), all in oxides.", "notes": ["Sr's own line isn't given, as this defect is the reference for Sr's other forms in this crystal.", "In our tests on a few gas molecules, the frozen core of this PAW file for Al put two Al 2p shifts a mean 0.15 eV (12%) off all-electron ΔSCF's in PySCF."], "lines": [{"line": "N 1s", "atom": "N2", "which": "the N whose bonds the defect changes most, or one of several such, which is on or near a site of its own, 2.3 Å from the nearest part of the defect", "neighbours_in_r²SCAN": "3 Al at 1.82 Å and 1 Sr at 2.30 Å", "Bader_charge_in_r²SCAN_e": -2.31, "against": "the line of N in the perfect crystal", "shift_eV": {"r²SCAN": -1.63, "HSE06": -1.63, "PBEsol": -1.53}, "agreement_between_methods": "The three methods agree on the sign. They span 0.10 eV, or 6% of their mean size.", "parts_in_r²SCAN_eV": {"initial_state": -1.57, "screening": -0.06}, "alignment_and_images_included_in_r²SCAN_eV": -0.35, "reference_sites_in_r²SCAN": [{"neighbours": "4 Al at 1.89 to 1.90 Å", "Bader_charge_e": -2.4}]}, {"line": "Al 2p", "atom": "Al13", "which": "of the Al at and around the defect, the one with the largest initial-state shift, which is on or near a site of its own, 3.2 Å from the nearest part of the defect", "neighbours_in_r²SCAN": "4 N at 1.82 to 1.92 Å", "Bader_charge_in_r²SCAN_e": 2.39, "against": "the line of Al in the perfect crystal", "shift_eV": {"r²SCAN": -0.69, "HSE06": -0.68, "PBEsol": -0.66}, "agreement_between_methods": "The three methods agree on the sign. They span 0.03 eV, or 4% of their mean size.", "parts_in_r²SCAN_eV": {"initial_state": -0.66, "screening": -0.03}, "alignment_and_images_included_in_r²SCAN_eV": -0.34, "reference_sites_in_r²SCAN": [{"neighbours": "4 N at 1.89 to 1.90 Å", "Bader_charge_e": 2.4}]}], "structure_in_r²SCAN": {"shape": "One Sr lies on a 4-fold site of Al, with 5 N at 2.30 to 3.05 Å.", "largest_force_eV_per_Å": 0.02, "triplet_above_the_closed_shell_at_this_structure_and_k_point_eV": 5.1, "nearest_and_most_shifted_atoms": {"columns": "atom, x, y and z (Å from the defect's middle), Bader charge (e), and initial-state shift (eV; Al 2p and N 1s) from its own site in the perfect crystal, or for one of the defect's own atoms from its reference", "rows": ["Sr1 0.000 0.000 0.000 +1.38 –", "N2 -1.873 1.102 -0.756 -2.31 -1.57", "N3 1.875 1.100 -0.757 -2.31 -1.57", "N4 0.002 -2.176 -0.764 -2.31 -1.56", "N5 0.000 0.011 2.359 -2.33 -1.15", "N6 0.001 0.010 -3.049 -2.40 -0.12", "Al7 0.001 -1.820 2.568 +2.39 -0.50", "Al8 1.584 0.929 2.566 +2.39 -0.52", "Al9 -1.583 0.930 2.567 +2.39 -0.52", "Al10 0.002 -1.858 -2.560 +2.39 -0.64", "Al11 -1.613 0.947 -2.556 +2.39 -0.64", "Al12 1.615 0.946 -2.556 +2.39 -0.65", "Al13 -3.168 0.046 -0.044 +2.39 -0.66", "Al14 3.169 0.042 -0.045 +2.39 -0.66", "Al15 -1.561 -2.764 -0.047 +2.39 -0.63", "Al16 1.564 -2.765 -0.050 +2.39 -0.63", "Al17 1.617 2.752 -0.044 +2.39 -0.65", "Al18 -1.614 2.754 -0.042 +2.39 -0.65"]}, "primitive_cell_Å": ["3.1071 0.0000 0.0000", "-1.5536 2.6908 0.0000", "0.0000 0.0000 4.9789"], "supercell_matrix": [[-4, 0, 0], [1, -2, 2], [2, 5, 0]], "nearest_image_Å": 12.4}, "run_times": ["r²SCAN relaxation in VASP, with core levels and a triplet's single point (160 atoms): 897 s on 16 vCPUs (Intel Xeon).", "r²SCAN relaxation of the perfect cell in VASP, with core levels (160 atoms): 205 s on 16 vCPUs (AMD EPYC).", "r²SCAN single point in VASP, and its Bader charges in critic2, 2 runs (160 atoms): 191 to 245 s each on 16 vCPUs (AMD EPYC).", "r²SCAN single points without a core hole and with each, in VASP, from a semilocal warm-up, 3 runs (160 atoms): 252 to 654 s each on 16 vCPUs (AMD EPYC).", "HSE06 single point without a core hole, in VASP, from a semilocal warm-up, 2 runs (160 atoms): 413 to 627 s each on 16 vCPUs (AMD EPYC, Intel Xeon).", "HSE06 single point with a core hole, in VASP, from a semilocal warm-up, 4 runs (160 atoms): 383 to 690 s each on 16 vCPUs (AMD EPYC).", "PBEsol single points without a core hole and with each, in VASP, from a semilocal warm-up, 3 runs (160 atoms): 89 to 212 s each on 16 vCPUs (AMD EPYC, Intel Xeon).", "PBEsol single point without a core hole, in VASP, from a semilocal warm-up (160 atoms): 59 s on 16 vCPUs (Intel Xeon)."]}